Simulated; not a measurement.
{"film": "amorphous InGaZnO₄", "defect": "one H in an oxygen vacancy", "method": "Plane-wave PAW DFT in VASP 6.6.1, with the potentials In_d, Ga_d_GW, Zn, O and H, at 450 eV, in a periodic amorphous cell of about 72 metal atoms, made self-consistent at the one k-point (¼, ¼, ¼). Each run begins with a rough one in PBEsol, which in a charged cell gives a BRMIX warning, as it starts from neutral atoms. Every run is a single point at a structure that r²SCAN relaxed in our DFT code, in a cell that a learned potential had quenched. A defect's structure is a minimum from a search about one site. It needn't be the lowest there, nor its charge the stable one. The cell has one defect for about 100 O, and a uniform background cancels any charge. Its O are matched to the perfect film's by the least movement, which also names any vacant site, and a distance from the defect is from the nearest of that site and its H. r²SCAN and LAK are meta-GGAs, and HSE06 is a screened hybrid. A shift is a core electron's binding energy, as XPS sees it, less its element's mean in the perfect cell. An initial-state shift has no hole, and is that of the depth of r²SCAN's 1s level, for the metals too. A shift with the hole comes from the cost in total energy of taking an electron from one atom's O 1s, In 3d, Ga 2p or Zn 2p shell and out of the cell, while the valence electrons relax, without spin, and the atoms and the other core electrons are held. That cost less the 1s level's depth is set against its mean over eight O, or two atoms of that metal, drawn at random from the perfect cell, and the difference is added to the initial-state shift. A defect's cell is aligned with the perfect one on the levels of the half of the atoms that lie furthest from the defect. The atoms described are any hydroxyl's O, the nearest metal to any H on metal and, where electrons are trapped, the nearby metal or pair of metals whose spheres gain most s electrons in r²SCAN. Beside an H, those must also match the metals that hold the electrons in our DFT code. If that leaves no O or no metal, the most changed one is added, which is that within 4 Å whose 1s level the defect moves most, up or down. In, Ga and Zn count as bonded to O within 2.65, 2.35 and 2.5 Å, and to H within 2.45, 2.2 and 2.25, and H to O within 1.3.", "film's_making": "The film is modelled by 8 cubic, periodic and stoichiometric cells of 168 atoms, with no surface and no hydrogen of their own. A learned potential cooled each from a melt, at 10 K/ps from 1,900 to 700 K, at no pressure. r²SCAN relaxed the cells to zero pressure, though a cube keeps a shear stress of about 1 GPa, and aged them: it put a vacancy (neutral, and +2) or a proton at each O, or a hydride beside each metal atom, relaxed, undid that and relaxed again, and kept any form that was over 0.04 eV lower with no O–O or metal–metal bond. A wider search can still find lower ones. A sputtered or ALD film isn't made so, and its structure may differ.", "known_errors": "An initial-state shift can have the wrong sign beside a defect: in our first 450 or so defects, r²SCAN's hole added 0.4 to 1.0 eV at a hydroxyl, and took 0.3 to 1.0 eV from a metal with trapped electrons, 0.2 ± 0.1 from a hydride's metal and 0.1 ± 0.2 from an O beside a vacancy. Beside a charged defect that was alone, with no free carriers, the shifts would be roughly 0.2 eV higher for each positive charge and lower for each negative one, which can be 100% of them, and that isn't added. The few drawn atoms leave the zero of the shifts with a hole unsure by about 0.04 eV, or 8% of a shift of 0.5 eV. In five defects' cells, a cutoff of 600 eV or four k-points moved r²SCAN's shifts by at most 0.01 eV, or 2% of their mean size. Between gases, such shifts were within about 5% of those of PySCF with all electrons, though each metal had only two or three gases. No larger cell was tried, and no second code has repeated a film.", "lab_check": "Against hydroxyls' measured O 1s shifts in eight crystalline hydroxides and oxyhydroxides, r²SCAN's were 14% (0.16 eV) off on average, mostly too small, which passes our bar of 25%. LAK's and HSE06's were 12% off. In amorphous InGaZnO₄, ZnGa₂O₄ and ZnAl₂O₄, seven separations of O 1s from a metal's line, less the same in that metal's own oxide, were 92% (0.23 eV) off in r²SCAN, which misses that bar, though the sources themselves scatter by 0.1 to 0.3 eV. The shifts of metal–metal bonds in GaSe and InSe had the right sign and were 33% too small, but are too few for a test. No shift at a vacancy or a hydride was checked.", "series": "XPS shifts: single H atoms in oxygen vacancies in amorphous InGaZnO₄", "cell": {"name": "cell 1, site 77", "atoms_with_no_defect": "In24 Ga24 Zn24 O96", "side_Å": 12.93, "film's_density_g/cm³": 5.84}, "charge": "−1", "hydrogen_is": "H on metal", "metals_about_the_vacant_site_in_the_perfect_film": "In2Zn2", "atoms_within_4_Å_of_the_defect_or_described_below,_by_their_numbers_in_this_cell,_xyz_in_Å": "the vacant site: -0.23 0.26 0.18; H 167: 0.00 0.00 0.00; In 7: -0.90 -1.19 -1.01; Zn 68: 0.82 -0.68 1.61; In 8: -2.00 1.36 1.49; O 157: -0.78 -0.07 2.69; O 129: -0.72 -2.42 0.94; O 82: 2.06 0.99 1.50; Zn 69: 1.21 2.54 0.72; O 95: -0.60 2.92 1.47; O 101: -1.91 0.11 -2.33; O 159: 2.24 -1.84 -1.21; O 108: 0.73 3.00 -1.08; O 135: -3.27 -0.27 0.98; O 144: -2.51 2.43 -0.33; O 90: 2.71 1.06 -1.41; O 142: 2.16 -2.11 1.71; Ga 34: 1.50 2.01 -2.46; O 72: -0.05 -2.20 -2.78; O 127: -2.73 -2.26 -1.28; Zn 49: -2.86 1.79 -2.18; In 0: -1.57 -2.10 2.99; In 15: -1.10 3.94 -0.80; Ga 37: 3.31 -2.08 0.28; Ga 24: 0.92 1.69 -4.82", "about_this_form": ["A wider search in r²SCAN has since found a lower form at this site and charge.", "In r²SCAN this form's highest filled level lies over the conduction edge or within 0.3 eV of it, so in a larger cell the band may take its electrons.", "Its H is bonded as at charge +1, and metals nearby trap the two further electrons. Except in Ga-rich films with no In, such forms nearly always lie over their site's form at +1 in HSE06, even with the Fermi level at the conduction edge."], "atoms": [{"line": "O 1s of atom 157", "is": "the most changed O within 4 Å", "neighbours_(and_how_many_O_each_metal_has)": "Zn at 2.02 Å (4 O), In at 2.20 Å (6 O), In at 2.23 Å (5 O), In at 2.31 Å (6 O)", "from_the_defect_Å": 2.59, "in_the_perfect_film": "Zn at 2.08 Å (5 O), In at 2.15 Å (6 O), In at 2.17 Å (6 O), In at 2.24 Å (6 O)", "moved_from_there_Å": 0.16, "initial-state_shift_in_r²SCAN_eV": 0.12, "of_which_the_change_from_the_perfect_film_eV": 0.39, "shift_with_the_hole_eV": {"r²SCAN": -0.23, "LAK": -0.24, "HSE06": -0.23}}, {"line": "In 3d of atom 7", "is": "the nearest metal to an H on metal", "neighbours": "O at 2.12, 2.14, 2.21 and 2.31 Å; H at 1.80 Å; nearest metal In at 3.14 Å", "from_the_defect_Å": 1.8, "in_the_perfect_film": "O at 2.04, 2.11, 2.16, 2.22 and 2.29 Å; nearest metal In at 3.13 Å", "moved_from_there_Å": 0.15, "initial-state_shift_in_r²SCAN_eV": 0.53, "of_which_the_change_from_the_perfect_film_eV": 0.46, "shift_with_the_hole_eV": {"r²SCAN": 0.34, "LAK": 0.34, "HSE06": 0.34}}, {"line": "Ga 2p of atom 34", "is": "a metal with a share of the trapped electrons", "neighbours": "O at 1.86, 1.86 and 1.94 Å; nearest metal Ga at 2.46 Å", "from_the_defect_Å": 3.51, "in_the_perfect_film": "O at 1.79, 1.85, 1.87 and 1.88 Å; nearest metal Ga at 2.83 Å", "moved_from_there_Å": 1.57, "s_electrons_gained_in_r²SCAN": 0.09, "initial-state_shift_in_r²SCAN_eV": -0.49, "of_which_the_change_from_the_perfect_film_eV": -0.31, "shift_with_the_hole_eV": {"r²SCAN": -1.06, "LAK": -1.12, "HSE06": -1.15}}, {"line": "Ga 2p of atom 24", "is": "a metal with a share of the trapped electrons", "neighbours": "O at 1.86, 1.90 and 1.94 Å; nearest metal Ga at 2.46 Å", "from_the_defect_Å": 5.19, "in_the_perfect_film": "O at 1.82, 1.82, 1.89 and 1.91 Å; nearest metal Zn at 2.94 Å", "moved_from_there_Å": 0.29, "s_electrons_gained_in_r²SCAN": 0.08, "initial-state_shift_in_r²SCAN_eV": -0.28, "of_which_the_change_from_the_perfect_film_eV": -0.29, "shift_with_the_hole_eV": {"r²SCAN": -0.81, "LAK": -0.85, "HSE06": -0.92}}], "other_atoms_within_4_Å": {"columns": "the atom (and its neighbours), its distance from the defect in Å, its initial-state shift in r²SCAN, and the change in that from the perfect film, in eV", "rows": ["Zn 68 (4 O and 1 H, was 5 O) 1.93 0.62 0.69", "In 8 (5 O, was 6 O) 2.46 -0.04 0.54", "O 129 (In2GaZn) 2.69 0.07 0.06", "O 82 (GaZn3) 2.73 0.20 0.36", "Zn 69 (4 O) 2.74 0.37 0.65", "O 95 (In3Zn) 2.98 -0.12 0.36", "O 101 (In2Zn) 3.02 -0.39 0.11", "O 159 (InGa2) 3.14 -0.04 -0.22", "O 108 (InGaZn) 3.16 -0.24 0.09", "O 135 (InGaZn) 3.19 -0.51 0.22", "O 144 (In2Zn2) 3.19 -0.24 0.14", "O 90 (InGaZn) 3.23 -0.59 -0.35", "O 142 (InGaZn) 3.47 -0.14 0.10", "O 72 (In2Ga) 3.55 0.26 0.06", "O 127 (In3Zn) 3.77 0.13 0.02", "Zn 49 (4 O) 3.85 -0.27 0.09", "In 0 (6 O) 3.91 0.29 0.26", "In 15 (6 O) 3.91 -0.12 0.14", "Ga 37 (4 O) 3.92 -0.18 -0.02"]}, "initial-state_shifts_in_r²SCAN_of_the_cell's_95_O": {"mean_change_from_the_perfect_film_of_the_13_within_4_Å_eV": 0.1, "greatest_eV": {"here": 0.75, "at_the_same_sites_in_the_perfect_film": 0.9}, "number_over_+0.8_eV": {"here": 0, "at_the_same_sites_in_the_perfect_film": 1}}, "rough_addition_to_the_shifts_beside_the_defect_if_it_were_alone,_with_no_background_or_free_carriers,_as_a_point_charge_in_the_film's_calculated_static_permittivity_eV": -0.2, "mean_seconds_for_one_hole_on_16_vCPUs,_with_the_last_two_starting_from_r²SCAN's_orbitals": {"the start in PBEsol": 262, "r²SCAN": 446, "LAK": 534, "HSE06": 2926}, "run_times": ["r²SCAN ground state, with core levels and field gradients, in VASP, 2 runs (168 atoms): 577 to 830 s each on 16 vCPUs (AMD EPYC).", "single points with a core hole in r²SCAN, then LAK, then HSE06, in VASP, 4 runs (168 atoms): 3,513 to 4,547 s each on 16 vCPUs (AMD EPYC).", "LAK ground state, with core levels and field gradients, in VASP (168 atoms): 638 s on 16 vCPUs (AMD EPYC).", "HSE06 ground state, with core levels and field gradients, in VASP (168 atoms): 2,756 s on 16 vCPUs (Intel Xeon)."]}